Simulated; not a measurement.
{"formula": "AgCuZnSnTe4", "space_group": "I-4", "property": "point defect", "of": {"defect": "Al on Zn's site"}, "method": {"name": "r²SCAN+rVV10 supercell at one k-point, searched from several starting structures in PBEsol, corrected for its size, and set against HSE06's band edges", "program": "VASP 6.6.1, with our DFT code for the band edges and the permittivity, and pydefect 0.10.1 for the correction", "known_error": "Twenty donors' levels were 0.15 eV from measured ones on average, but the seven deeper than 0.1 eV were 0.4 off and the worst 1.4; formation energies were 0.5 eV off for Schottky and Frenkel pairs, nearly all in halides, and a like calculation of neutral oxygen vacancies was 0.8 eV off; those tests had no host whose gap r²SCAN closes."}, "notes": ["Charges from +1 to −1 were calculated, in a supercell of 48 atoms whose images lie 11.6 Å apart. There, at one mean-value k-point, away from Γ, VASP relaxed ten defect structures with PBEsol, and then, with r²SCAN+rVV10, the best at each charge that the defect held. A relaxation stops, often at its first step in the second functional, once it is predicted to gain under 4 meV more in the first or 8 meV in the second, and that gain is counted. One that runs out of steps may have up to 50 meV left. The size correction (after Kumagai and Oba) uses a static permittivity of 10.8 to 11.4 by axis, from our DFT code's perturbation theory with r²SCAN. That functional gives this crystal next to no gap, so the permittivity is a rough one, from a coarse k-mesh that avoids the points of high symmetry, and with the response to a field in HSE06.", "The remaining notes are on the crystal's structure and ground state.", "r²SCAN+rVV10 puts Cu's and Ag's filled d levels too high, so such a compound's gap is typically 0.6 to 1.1 eV too narrow, and can close."], "caution": "Some of these results are doubtful; see the notes after them.", "values": {"host_band_gap_eV": 0.44, "stable_charges": [1, 0], "transition_levels": [{"charges": "+1/0", "above_valence_band_eV": 0.43, "below_conduction_band_eV": 0.01, "kind": "shallow donor"}], "formation_energy_with_fermi_level_at_valence_band_top_eV": {"+1": 0.19, "0": 0.62}, "formation_energy_with_fermi_level_in_mid_gap_eV": 0.41, "growth_for_these_energies": {"favours_the_defect": "most", "chemical_potentials_from_elements_at_0_K_eV": {"Al": -1.47, "Zn": -1.07}, "in_equilibrium_with": ["the phases into which the crystal would decompose, in its place", "elemental Te", "solid Ag₂Te from the Materials Project", "solid ZnTe from the Materials Project", "solid AgAlTe₂ from the Materials Project"]}}, "structure": {"cell": {"a": 6.198, "c": 12.423}, "sites": [["Ag", "2a", 0, 0, 0], ["Cu", "2b", 0, 0, 0.5], ["Zn", "2c", 0, 0.5, 0.25], ["Sn", "2d", 0, 0.5, 0.75], ["Te", "8g", 0.2263, 0.2468, 0.3807]], "relaxed_in": "r²SCAN+rVV10", "starting_structure": "a calculated one from the Open Quantum Materials Database"}, "ground_state": {"method": "r²SCAN+rVV10", "program": "our DFT code", "energy_above_hull_meV_per_atom": 26, "magnetic_order": "none"}, "notes_on_the_results": {"notes": ["Aligned by the mean electrostatic potential, HSE06's valence-band top lies 0.34 eV below r²SCAN+rVV10's, and its conduction-band bottom 0.12 eV above r²SCAN+rVV10's, whose bands overlap by 0.03 eV with the supercell's settings. Since its bands meet or nearly do, r²SCAN+rVV10's edges needn't be the same states as HSE06's, so whatever rests on them is rough. Spin–orbit coupling is left out, and may narrow that gap by up to a few tenths of an eV. Unless it is said below, a deep level stays put while those edges move, so its depth changes by that edge's shift.", "The level (+1/0) is shallow: no deeper state of its electron was found by a search that began in PBEsol, and a hydrogen-like model with a calculated band mass of 0.088 free-electron masses binds it by under 0.01 eV.", "At a charge of +1, it has 4 Te at 2.67 Å, where Zn had 4 Te at 2.66 Å.", "These energies put the crystal 26 meV per atom above its competing phases of other formulas, which is within the functional's error, so it is taken as level with them, which narrows the chemical potentials' range or fixes them.", "At a charge of −1 the extra electrons spread widely from each of the search's usual starting structures that settled in PBEsol, whose conduction band lies too low. So four distorted starting structures were relaxed again at a k-point where that band lies 0.23 eV higher. None gave a settled structure with those electrons localised in the gap. A DX centre isn't ruled out.", "With so narrow a gap in r²SCAN the bands are far from parabolic, so the band mass is rough, and so is a shallow level's depth. Only the nearest neighbours are listed, so longer bonds may be left out."]}, "run_times": {"this_property": ["Our DFT code, r²SCAN single point, 2 runs (8 atoms): 9 s (36 k-points) and 49 s (432 k-points) on 4 vCPUs (Intel Xeon).", "Our DFT code, r²SCAN single point with band energies, 3 runs (8 atoms): from 30 s (75 k-points, bands at 4 k-points) to 54 s (200 k-points, bands at 143 k-points) on 4 vCPUs, summing to 1.9 min.", "Our DFT code, r²SCAN single point with band energies (8 atoms, 200 k-points, bands at 476 k-points): 4 s on one H100 GPU.", "Our DFT code, HSE06 single point with band energies, 2 runs (8 atoms, 75 k-points): 65 s (bands at 3 k-points) and 1.9 min (bands at 2 k-points) on 16 vCPUs (AMD EPYC).", "Our DFT code, HSE06 single point (8 atoms, 75 k-points): 60 s on 16 vCPUs (Intel Xeon 6975P-C).", "Our DFT code, r²SCAN DFPT permittivity and Born charges with their ground state, stopped by an error (8 atoms, 32 k-points): 11 s on 16 vCPUs (AMD EPYC).", "Our DFT code, HSE06 DFPT permittivity and Born charges with their ground state (8 atoms, 32 k-points): 26 min on 16 vCPUs (Intel Xeon 6975P-C).", "Our DFT code, r²SCAN DFPT Γ-point phonons with their ground state (8 atoms, 32 k-points): 63 min on 4 vCPUs (Intel Xeon 6975P-C).", "pydefect, finite-size charge corrections, 9 runs: 3 s each on 4 vCPUs (AMD EPYC), summing to 27 s.", "Its runs, timed or not, include those on the perfect crystal, and any on an element, but not those behind its hull of competing phases."]}}